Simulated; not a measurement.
{"material": "amorphous SiO₂/largely crystalline HfO₂ with an oxide layer of 50% Ce and 50% Yb, at 3.6×10¹⁴ cations/cm²", "family": "thinner and thicker dipole layers between amorphous silica and largely crystalline hafnia", "design": {"dopant": "Ce", "codopant": "Yb", "share": 50, "cations": 4}, "added_cations_1e14_per_cm2": {"Ce": 1.81, "Yb": 1.81}, "method": "Learned potentials made this structure. NEP89 quenched the two films, and PET-MAD relaxed them, and then, with every mass set to 25 u, melted the middle of the stack at 5000 K, held it at 3200 K for 4.5 ps, cooled it to 1400 K in 9 ps and then to 100 K, and relaxed it. r²SCAN in VASP at 420 eV (PAW, Γ point, dipole correction) then relaxed it for up to 12 steps, towards 0.12 eV/Å. Atoms tagged 0 stayed where the potentials put them, and those tagged 2 moved as one body. A threshold shift is the vacuum step of a blank, which is the same stack with a layer of HfO₂, less this stack's. The learned potential is poor for open 4f shells, so it melted Lu in place of Yb, and only the DFT relaxation tells the two apart. There Yb is trivalent, with its 4f electrons held in the core, so their levels are left out of the gap. Our DFT code has no PAW file of Eu, Gd or Yb with 4f in the core, so VASP calculated these cells. The undoped ones are our DFT code's. The blank's layer has as many cations as this one. What HSE06 adds to the blank is taken from a blank with eight. No cell was tested for whether bonds still join the silica to the hafnia.", "check_against_measurements": "At this dose the method failed its check. With La, Al and Y, mean shifts from the blank were 0.165 V off, where predicting no shift gives 0.166, though the three came out in the measured order. From the stack with no layer, which wasn't the check's zero, they were 0.05 V off. The measured values were interpolated or scaled from other doses, and the other elements and quantities are unchecked at this one. No measured shift was compared for Ce. No measured shift was compared for Yb.", "limits": "There is no silicon channel, gate metal or fixed charge, and the layer was put at the interface by hand. The potentials have no explicit long-range electrostatics. PET-MAD's energies favour large dipoles more than r²SCAN's do, so it probably exaggerates differences between layers. The slab's free faces can set its gap. The melt's height is fixed by an assumed volume for each oxide, which the added thickness mostly repeats.", "note": "This is one small glass. Its step scatters from glass to glass by 0.6 to 1.2 V, depending on the layer, so only the mean of many is a prediction. A state's shares are of its weight inside VASP's PAW spheres, and another division would give other shares.", "zero_of_the_shifts": "The blank only adds HfO₂ to HfO₂, which should shift nothing, yet its vacuum step lies 0.21 ± 0.05 V from that of the stack with no layer, for an unknown cause. So the zero of these shifts is unsure by about that much, and those from the blank were mostly more negative than the measured ones.", "threshold_shift_of_all_cells_V": {"mean": -0.228, "standard_error": 0.074, "cells": 122, "mean_from_the_stack_with_no_layer": -0.015}, "r2SCAN": {"vacuum_step_hafnia_less_silica_eV": 0.727, "slab_gap_eV": 0.637, "highest_filled_state_shares": {"Si": 0.0, "O": 0.95, "Hf": 0.05, "Yb": 0.0, "Ce": 0.0}, "lowest_empty_state_shares": {"Si": 0.0, "O": 0.01, "Hf": 0.0, "Yb": 0.0, "Ce": 0.99}, "threshold_shift_V": -1.909, "largest_force_left_eV_per_angstrom": 0.166, "dopants": {"Ce": {"effective_coordination_number": 3.11, "oxygen_bond_angstrom": 2.138, "share_of_its_oxygens_on_Si": 0.33, "share_of_its_oxygens_on_Hf": 0.67}, "Yb": {"effective_coordination_number": 4.79, "oxygen_bond_angstrom": 2.144, "share_of_its_oxygens_on_Si": 0.6, "share_of_its_oxygens_on_Hf": 0.5}}, "Si_O_Si_bridges": 40, "oxygens_on_one_Si": 16, "O_O_bonds": 0}, "structure_from_the_learned_potentials": {"cell_angstrom": [10.5, 10.5, 28.0], "elements": "Si Si O O O Si O Si Si O O Si O O Si O O O O O O Si O O Si Si Si Si O O O Si O O O O Si O Si O O O O O Si O O O Si O O Si O Si O O Si O O O Si O Si O O O O O Si O Si O O O O Hf O Hf O Hf O O Hf O Hf Hf O O Hf O O O Hf O Hf O Hf O O O Hf O Hf O Hf Hf O Hf O O O O O O O O O O O O Hf O O O O Hf Hf O O Hf O O O Hf Hf Hf O Hf O O Hf O O O O O Yb O Ce Yb O O Ce O O", "tags": "01101100010001111011011010111101100111011111110010010011101000001100010021211111222212222112121221111122111221211121212122121212122221222111221111111111111", "positions_angstrom": [[5.265, 9.789, 6.148], [7.848, 5.483, 9.227], [1.708, 6.454, 13.625], [4.364, 3.748, 6.552], [8.615, 4.414, 10.222], [5.231, 6.553, 17.196], [2.082, 4.79, 7.203], [4.171, 7.804, 8.161], [0.012, 1.104, 6.874], [4.481, 9.648, 11.729], [4.382, 6.175, 7.88], [0.307, 8.926, 5.883], [2.952, 1.602, 7.357], [0.85, 1.552, 15.174], [10.226, 9.174, 12.355], [7.648, 0.418, 14.596], [10.037, 5.526, 15.004], [5.263, 8.869, 7.525], [0.158, 2.676, 10.905], [0.622, 7.911, 11.863], [6.665, 4.502, 8.673], [2.176, 9.611, 16.173], [1.893, 2.981, 9.009], [0.81, 10.486, 5.986], [1.941, 2.31, 14.264], [8.231, 9.89, 6.12], [1.275, 6.411, 12.085], [7.978, 8.031, 10.71], [1.924, 1.678, 12.696], [0.701, 10.094, 16.816], [0.596, 0.721, 8.373], [5.815, 3.428, 12.49], [4.154, 5.399, 16.716], [3.448, 6.298, 5.512], [4.139, 8.991, 5.222], [0.19, 0.005, 11.526], [4.983, 8.353, 10.965], [6.132, 3.016, 10.936], [2.056, 1.378, 8.691], [2.634, 6.066, 11.254], [9.194, 8.34, 9.693], [3.422, 1.872, 14.753], [7.473, 6.534, 10.438], [7.026, 4.011, 13.385], [10.2, 4.171, 10.357], [4.531, 4.442, 12.515], [1.498, 8.148, 5.092], [10.365, 4.466, 8.679], [1.055, 1.36, 11.315], [6.758, 9.815, 5.461], [2.825, 8.132, 7.302], [5.606, 3.618, 9.524], [8.307, 6.558, 7.972], [2.994, 7.885, 5.695], [4.033, 8.143, 9.689], [2.266, 0.91, 10.248], [4.14, 5.521, 11.352], [8.932, 0.849, 6.511], [8.623, 8.702, 12.058], [9.318, 9.075, 5.194], [3.603, 5.219, 6.772], [0.397, 2.699, 6.764], [4.455, 2.186, 7.159], [5.073, 0.924, 6.322], [4.429, 4.653, 9.987], [0.27, 5.302, 11.388], [5.297, 2.321, 8.558], [10.45, 8.149, 7.301], [1.056, 3.74, 7.873], [6.552, 8.842, 10.599], [9.045, 8.014, 8.131], [8.076, 9.159, 7.553], [1.942, 5.59, 22.848], [9.108, 2.303, 15.163], [8.938, 5.59, 22.845], [1.287, 6.524, 15.547], [8.148, 1.362, 12.088], [3.659, 4.728, 18.595], [0.298, 2.477, 17.645], [7.308, 0.076, 18.632], [8.931, 2.78, 22.904], [1.937, 0.339, 22.854], [0.189, 1.631, 22.482], [0.193, 0.378, 20.899], [0.002, 3.617, 15.898], [8.945, 9.469, 21.385], [8.943, 0.341, 22.856], [0.188, 3.104, 21.096], [3.69, 6.879, 22.481], [6.251, 3.035, 16.312], [5.444, 9.569, 19.222], [5.44, 8.029, 22.908], [8.646, 6.438, 16.222], [5.436, 0.339, 22.841], [7.227, 2.537, 14.716], [7.198, 0.372, 20.898], [1.941, 4.217, 21.377], [5.42, 9.81, 14.187], [1.955, 9.592, 19.195], [2.331, 9.664, 14.595], [7.326, 3.891, 18.175], [3.282, 10.43, 17.087], [8.936, 4.215, 21.379], [7.176, 5.626, 20.898], [9.666, 0.283, 15.412], [3.754, 8.773, 18.488], [8.693, 4.368, 16.702], [5.433, 4.219, 21.381], [1.942, 2.782, 22.905], [9.238, 6.859, 18.145], [1.94, 8.032, 22.907], [9.024, 9.544, 19.255], [1.522, 3.829, 14.476], [5.47, 4.154, 19.147], [7.195, 8.35, 21.096], [8.955, 4.346, 19.293], [5.435, 5.587, 22.859], [7.598, 1.964, 18.494], [3.678, 0.37, 20.893], [8.444, 9.91, 16.83], [5.441, 9.461, 21.377], [5.433, 2.78, 22.905], [1.195, 7.127, 18.843], [3.691, 8.346, 21.088], [3.342, 2.727, 17.985], [3.685, 1.63, 22.474], [6.612, 9.338, 15.692], [3.687, 3.094, 21.08], [6.015, 0.27, 17.016], [7.189, 6.879, 22.483], [0.193, 8.35, 21.086], [0.195, 5.627, 20.894], [7.183, 3.1, 21.086], [0.148, 5.455, 18.813], [0.193, 6.883, 22.476], [1.942, 9.468, 21.379], [3.694, 5.623, 20.897], [10.484, 8.544, 18.178], [1.121, 5.083, 16.977], [6.72, 5.92, 17.241], [7.186, 1.633, 22.477], [8.945, 8.03, 22.908], [4.41, 6.828, 18.645], [10.119, 9.614, 13.892], [1.817, 4.239, 19.329], [5.596, 1.974, 13.258], [4.529, 1.745, 16.606], [5.212, 8.107, 16.69], [6.881, 0.099, 12.435], [3.682, 0.129, 13.408], [2.439, 8.072, 16.678], [5.038, 6.872, 11.633], [1.592, 1.57, 18.823], [7.583, 7.695, 15.174], [10.358, 7.753, 16.162]]}, "structure_after_r2SCAN": {"cell_angstrom": [10.5, 10.5, 28.0], "elements": "Si Si O O O Si O Si Si O O Si O O Si O O O O O O Si O O Si Si Si Si O O O Si O O O O Si O Si O O O O O Si O O O Si O O Si O Si O O Si O O O Si O Si O O O O O Si O Si O O O O Hf O Hf O Hf O O Hf O Hf Hf O O Hf O O O Hf O Hf O Hf O O O Hf O Hf O Hf Hf O Hf O O O O O O O O O O O O Hf O O O O Hf Hf O O Hf O O O Hf Hf Hf O Hf O O Hf O O O O O Yb O Ce Yb O O Ce O O", "tags": "01101100010001111011011010111101100111011111110010010011101000001100010021211111222212222112121221111122111221211121212122121212122221222111221111111111111", "positions_angstrom": [[5.265, 9.789, 6.148], [7.874, 5.443, 9.218], [1.432, 6.217, 13.685], [4.364, 3.748, 6.552], [8.587, 4.293, 10.171], [4.946, 6.113, 17.274], [2.082, 4.79, 7.203], [4.171, 7.804, 8.161], [0.012, 1.104, 6.874], [4.491, 9.491, 11.821], [4.382, 6.175, 7.88], [0.307, 8.926, 5.883], [2.952, 1.602, 7.357], [0.562, 1.358, 15.097], [10.213, 9.092, 12.415], [7.475, -0.035, 14.756], [9.778, 5.011, 15.048], [5.263, 8.869, 7.525], [0.123, 2.611, 10.902], [0.626, 7.857, 11.879], [6.665, 4.502, 8.673], [1.997, 9.145, 16.169], [1.894, 2.978, 9.006], [0.81, 10.486, 5.986], [1.808, 2.131, 14.415], [8.231, 9.89, 6.12], [1.198, 6.322, 12.12], [7.987, 7.987, 10.711], [1.867, 1.655, 12.771], [0.511, 9.638, 16.784], [0.596, 0.721, 8.373], [5.659, 3.201, 12.549], [3.846, 4.951, 16.843], [3.448, 6.298, 5.512], [4.139, 8.991, 5.222], [0.162, -0.038, 11.622], [4.971, 8.234, 10.989], [6.118, 2.988, 10.973], [2.056, 1.378, 8.691], [2.606, 6.007, 11.358], [9.179, 8.363, 9.687], [3.23, 1.561, 14.945], [7.567, 6.468, 10.461], [6.778, 3.724, 13.587], [10.173, 4.105, 10.348], [4.412, 4.275, 12.515], [1.498, 8.148, 5.092], [10.365, 4.466, 8.679], [1.035, 1.318, 11.375], [6.758, 9.815, 5.461], [2.825, 8.132, 7.302], [5.62, 3.599, 9.556], [8.307, 6.558, 7.972], [2.994, 7.885, 5.695], [4.028, 8.124, 9.691], [2.233, 0.904, 10.265], [4.091, 5.4, 11.384], [8.932, 0.849, 6.511], [8.612, 8.641, 12.059], [9.318, 9.075, 5.194], [3.603, 5.219, 6.772], [0.397, 2.699, 6.764], [4.455, 2.186, 7.159], [5.073, 0.924, 6.322], [4.394, 4.598, 9.978], [0.21, 5.259, 11.347], [5.297, 2.321, 8.558], [10.45, 8.149, 7.301], [1.056, 3.74, 7.873], [6.531, 8.734, 10.615], [9.045, 8.014, 8.131], [8.076, 9.159, 7.553], [1.67, 5.181, 22.955], [8.794, 1.852, 15.567], [8.665, 5.181, 22.952], [1.048, 5.994, 15.61], [7.899, 1.367, 12.696], [3.4, 4.318, 18.74], [0.128, 1.951, 17.739], [7.05, -0.323, 18.788], [8.658, 2.372, 23.011], [1.664, -0.07, 22.961], [-0.084, 1.222, 22.589], [-0.08, -0.031, 21.006], [-0.249, 3.207, 16.063], [8.672, 9.06, 21.492], [8.67, -0.068, 22.963], [-0.084, 2.695, 21.203], [3.417, 6.471, 22.587], [6.015, 2.566, 16.367], [5.162, 9.154, 19.337], [5.167, 7.621, 23.014], [8.379, 5.985, 16.235], [5.163, -0.07, 22.948], [7.053, 2.155, 14.782], [6.925, -0.036, 21.005], [1.668, 3.808, 21.484], [5.249, 9.571, 14.314], [1.766, 9.283, 19.294], [2.217, 9.398, 14.614], [7.076, 3.49, 18.284], [3.098, 9.929, 17.135], [8.663, 3.806, 21.486], [6.903, 5.217, 21.005], [9.471, -0.073, 15.555], [3.516, 8.364, 18.576], [8.449, 3.97, 16.834], [5.16, 3.811, 21.488], [1.67, 2.373, 23.012], [8.893, 6.47, 18.17], [1.667, 7.623, 23.013], [8.747, 9.148, 19.365], [1.473, 3.644, 14.823], [5.215, 3.737, 19.254], [6.922, 7.941, 21.202], [8.689, 3.956, 19.396], [5.163, 5.179, 22.966], [7.327, 1.559, 18.608], [3.405, -0.038, 21.0], [8.285, 9.4, 16.93], [5.168, 9.052, 21.484], [5.16, 2.371, 23.012], [0.822, 6.852, 18.881], [3.418, 7.937, 21.195], [3.103, 2.252, 18.176], [3.412, 1.222, 22.581], [6.401, 8.91, 15.81], [3.414, 2.685, 21.187], [5.832, -0.187, 17.153], [6.917, 6.47, 22.589], [-0.08, 7.941, 21.192], [-0.078, 5.218, 21.0], [6.91, 2.691, 21.193], [-0.15, 5.132, 18.947], [-0.08, 6.475, 22.583], [1.669, 9.059, 21.486], [3.422, 5.214, 21.004], [10.055, 8.147, 18.119], [0.755, 4.675, 17.15], [6.431, 5.459, 17.288], [6.913, 1.224, 22.583], [8.672, 7.621, 23.015], [4.126, 6.41, 18.728], [10.016, 9.415, 13.958], [1.542, 3.89, 19.438], [5.308, 1.694, 13.17], [4.335, 1.296, 16.785], [4.975, 7.679, 16.788], [6.777, -0.159, 12.645], [3.56, -0.058, 13.488], [2.19, 7.582, 16.607], [5.038, 6.733, 11.6], [1.391, 1.124, 19.031], [7.304, 7.267, 15.209], [10.09, 7.238, 16.168]]}, "run_times": ["melt and quench of 2 cells with the learned potential PET-MAD, 64 runs (155 atoms): 1,972 to 4,486 s each on 4 vCPUs (AMD EPYC, Intel Xeon).", "r²SCAN relaxation in VASP, 128 runs (155 atoms): 1,279 to 12,850 s each on 16 vCPUs (AMD EPYC, Intel Xeon).", "HSE06 single point in VASP, 4 runs (155 atoms): 1,274 to 2,523 s each on 16 vCPUs (AMD EPYC, Intel Xeon)."]}